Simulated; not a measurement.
{"formula": "Ag3CoCl2F6", "space_group": "P-1", "property": "refractive index and optical absorption", "method": {"name": "r²SCAN+U by independent particles, moved to HSE06's gap, without excitons, local fields, phonons or spin–orbit coupling", "program": "dft", "known_error": "We have no test on magnets, and in our tests on 54 other crystals with direct gaps over 1.2 eV, it missed the refractive index measured below the gap by 3% on average."}, "notes": ["HSE06 can hold up moments and open a false gap in a compound that is really a metal, as many with one d electron or a mixed valence are.", "The onsets share the error of HSE06's gap. In our tests on 44 magnetic insulators of 3d metals, HSE06 missed the measured gap, mostly an edge of absorption, by 0.7 eV on average, and was usually too wide.", "The remaining notes are on the crystal's structure and ground state.", "r²SCAN+U can choose the wrong magnetic order, or give one to a crystal that really has none."], "caution": "Some of these results are doubtful; see the notes after them.", "structure": {"cell": {"a": 4.909, "b": 6.321, "c": 6.786, "alpha": 64.66, "beta": 85.49, "gamma": 86.15}, "sites": [["Ag", "1a", 0, 0, 0], ["Ag", "1c", 0, 0.5, 0], ["Ag", "1f", 0.5, 0, 0.5], ["Co", "1g", 0, 0.5, 0.5], ["Cl", "2i", 0.3496, 0.1845, 0.1262], ["F", "2i", 0.1851, 0.6273, 0.6772], ["F", "2i", 0.2198, 0.1987, 0.6141], ["F", "2i", 0.2322, 0.6373, 0.2638]], "relaxed_in": "r²SCAN+U (U = 2.3 eV on Co)", "starting_structure": "a calculated one from the Alexandria database"}, "values": {"refractive_index_at_long_wavelengths": 2.48, "electronic_permittivity": 6.3, "refractive_index_at_589_nm": 1.5, "refractive_index_at_589_nm_by_polarisation": {"at 38° from a": 0.57, "at 8° from b": 1.84, "at 51° from c": 2.09}, "birefringence_at_long_wavelengths": 0.938, "birefringence_at_589_nm": 1.52, "abbe_number": null, "onset_of_direct_absorption_at_1_per_μm_eV": 1.24, "onset_above_band_gap_eV": 0.04, "onset_of_direct_absorption_at_10_per_μm_eV": 1.38, "direct_absorption_at_589_nm_per_μm": 12, "efficiency_of_an_ideal_solar_cell_0.5_μm_thick_by_direct_absorption_percent": 31.6}, "ground_state": {"method": "r²SCAN+U", "program": "dft", "energy_above_hull_meV_per_atom": 36, "magnetic_order": "antiferromagnetic"}, "notes_on_the_results": {"notes": ["Every transition is moved up by 0.98 eV, which makes the least direct gap 1.24 eV, as in HSE06. The band gap in HSE06 is 1.20 eV, and without phonons nothing is absorbed between the two.", "The transition across r²SCAN+U's least direct gap is weak: its Kane energy 2|p|²/m is 0.06 eV, as a mean over polarisations. No transition at that point up to 3.0 eV higher has a mean Kane energy of 1 eV.", "Some polarisation reaches 1 per μm at 1.24 eV, and at 1.35 eV all of them do, a spread of 0.11 eV. The first polarisation lies at 44° from a and the last at 53° from a, 89° apart.", "Up to 8 eV, the mean ε₂, smoothed by 0.1 eV, has peaks of 9.6 at 1.5 eV and 4.2 at 2.6 eV.", "Light of 589 nm lies above the direct gap, so the index there is the real part of a complex one, which we haven't tested and which can change fast with the wavelength. The mean index rises by 0.1403 from 656 to 486 nm, for an Abbe number of 3.6, which doesn't count, since the crystal absorbs at or near those wavelengths.", "The mean indices, the absorption, its onsets and the efficiency are from n and k averaged over the three principal polarisations, whose permittivities are the eigenvalues of the complex tensor. The electronic permittivity is the mean of those eigenvalues in the static limit, and so needn't be the mean index squared. At 589 nm the three polarisations have indices of 0.58, 1.84 and 2.07, and coefficients 4πk/λ of 29, 2.8 and 3.5 per μm. The principal polarisations aren't all linear here, so their indices differ from those of linear ones, which give the birefringence. The onsets that are given for single polarisations are for linear ones, which needn't be these. Where the polarisations differ much, a real film or powder can be far from their mean, depending on its grains' size and orientation. Strong transitions at lower photon energies push at least one polarisation's ε₁ near or below zero there. Local fields and those transitions' lifetimes would move and weaken that resonance, so the values at this wavelength are only rough.", "Sunlight (AM1.5G) offers 40.0 mA/cm² above the band gap of 1.20 eV, of which a film 500 nm thick on a mirror, with no reflection at its front, absorbs 37.9. With only the radiative loss of a perfect absorber with that gap, a film's efficiency would be 31.6%. That is as uncertain as the absorption near the edge.", "The shift exceeds the gap that it corrects, so the strength of the absorption near the edge is uncertain. Where that absorption is strong, the index is uncertain too, even at long wavelengths. In a magnet one shift for all transitions is crude, and those within an ion's own shell, which colour many such crystals, are missing.", "The remaining notes are on the crystal's structure and ground state.", "The crystal's relaxation began in space group C2/m with 12 atoms in the primitive cell, and didn't keep that symmetry.", "The crystal has moments on Ag, which has no U, and in our tests on such compounds so narrow a gap in r²SCAN+U was typically a seventh of HSE06's."]}, "run_times": {"this_property": ["HSE06 single point with band energies (24 atoms, 3×3×3 k-mesh, bands at 10 k-points, spin-polarised): 3.4 min on 16 vCPUs (Intel Xeon).", "r²SCAN+U single point with independent-particle optics (24 atoms, 120 k-points, 60-point k-mesh for the optics, 218 bands, k·p interpolation between the k-points, spin-polarised): 4.7 min on 16 vCPUs (Intel Xeon).", "r²SCAN+U single point with independent-particle optics (24 atoms, 120 k-points, 1 k-point for the optics, 39 empty bands, spin-polarised): 2.2 min on 16 vCPUs (Intel Xeon).", "Together these used 2.7 vCPU-hours."]}}